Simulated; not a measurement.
{"formula": "Na3FeO3", "space_group": "Cc", "property": "magnetic ground state among collinear orders", "method": {"name": "r²SCAN+U (U = 2.5 eV on Fe)", "program": "dft", "known_error": "On oxides and halides with a U in our tests, it told rightly whether a magnet has a net moment or is an antiferromagnet in 158 of 184, missed measured ordered moments by 0.3 μB on average, and gave an order to 10 of 11 that really have none. Its competing phases and elements may have used any of our builds. Put on one zero, their energies agreed within 0.13 meV per atom in nine of ten, but about one magnetic run in fifty ended in another state."}, "notes": ["The moments are spins alone, and a site's is that within a sphere whose radius is about 0.4 of its atom's shortest bond.", "A label such as Fe1 counts that element's sites, in the structure's order.", "A real form can lie above another if it is made at high pressure or temperature. DFT can also misrank two forms, as r²SCAN puts rutile above anatase, and hcp Co above bcc.", "In our tests on oxides, the gap in r²SCAN with a U missed measured ones by 0.5 eV on average, and was about as often too wide as too narrow."], "caution": "Some of these results are doubtful; see the notes after them.", "values": {"magnetic_order": "ferrimagnetic", "kind_of_order_is_decided_in_this_method": true, "net_moment_μB_per_formula_unit": 0.0, "site_moments_μB": {"Fe1": 3.69, "Fe2": -3.66, "O1": 0.2, "O2": 0.19, "O4": -0.21, "O5": -0.2}, "list_of_orders": [{"order": "the ground state's order (spins opposed in all of the Fe1–Fe2 pairs at 3.45 Å, all at 3.61 Å, all at 5.11 Å and none of the Fe2–Fe2 pairs at 5.93 Å)", "energy_meV_per_magnetic_atom": -116}, {"order": "spins opposed in all of the Fe1–Fe2 pairs at 3.45 Å, all at 3.61 Å, none at 5.11 Å and half of the Fe2–Fe2 pairs at 5.93 Å", "energy_meV_per_magnetic_atom": -116}, {"order": "spins opposed in all of the Fe1–Fe2 pairs at 3.45 Å, all at 3.61 Å, all at 5.11 Å and all of the Fe2–Fe2 pairs at 5.93 Å", "energy_meV_per_magnetic_atom": -114}, {"order": "parallel spins", "energy_meV_per_magnetic_atom": 0}]}, "structure": {"cell": {"a": 13.175, "b": 10.675, "c": 6.1, "beta": 116.8}, "sites": [["Na", "4a", 0, 0.0248, 0], ["Na", "4a", 0.0176, 0.4777, 0.4135], ["Na", "4a", 0.1231, 0.2899, 0.881], ["Na", "4a", 0.2524, 0.0444, 0.9303], ["Na", "4a", 0.2616, 0.4727, 0.6589], ["Na", "4a", 0.3627, 0.2361, 0.3667], ["Fe", "4a", 0.1334, 0.2383, 0.3487], ["Fe", "4a", 0.3881, 0.2632, 0.9256], ["O", "4a", 0.1417, 0.4022, 0.2495], ["O", "4a", 0.1804, 0.1258, 0.1767], ["O", "4a", 0.2339, 0.2315, 0.69], ["O", "4a", 0.3851, 0.3991, 0.1103], ["O", "4a", 0.438, 0.1236, 0.128], ["O", "4a", 0.4802, 0.3041, 0.7692]], "relaxed_in": "r²SCAN+U (U = 2.5 eV on Fe)", "starting_structure": "a measured one from the Crystallography Open Database"}, "ground_state": {"method": "r²SCAN+U", "program": "dft", "energy_above_hull_meV_per_atom": 7}, "notes_on_the_results": {"notes": ["By their coarse meshes of k-points, the list's energies can be several meV off.", "The crystal lies 7 meV per atom above another structure of this formula, a measured one (COD 1534968) in space group P2_1/c.", "Its opposed Fe moments are equal, as in an antiferromagnet, and it counts as ferrimagnetic only because no symmetry relates their sites. Spins are opposed in all of the Fe1–Fe2 pairs at 3.47 Å and in all at 3.61 Å. The pairs that O bridges at over 140° are Fe–O–Fe at 3.61 Å (143°), all opposed.", "This is the lowest state found from 14 collinear starts. The list's distances and energies, per Fe, are from rougher runs with fewer k-points, on the structure relaxed from parallel spins. With the two compared states relaxed and with the full k-points, this state lies 124 meV per Fe below parallel spins. The list leaves out further states, from −63 up."]}}